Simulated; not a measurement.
{"formula": "As2O3", "space_group": "P2_1/c", "property": "electronic permittivity and Born charges", "method": {"name": "HSE06 perturbation theory, with the ions held, on the structure from r²SCAN+rVV10", "program": "dft", "known_error": "In our tests of HSE06 on 19 crystals without moments, the electronic permittivity was typically 2% from the measured one, and at worst 35% too low."}, "notes": ["The indices and the reflectance, at normal incidence, hold well below the gap and above the vibrations, and the polarisability is by Clausius and Mossotti's relation. A single permittivity is a mean over directions, and the single index and the reflectance follow from the mean electronic permittivity. The principal indices are listed lowest first, and the birefringence is their spread.", "Tensors have x along a and y in the plane of a and b, and a Born tensor is that of the atom at its site's listed position, with a row for each direction of the field. An element's sites are numbered in the structure's order.", "The structure's stability wasn't tested in HSE06.", "The remaining notes are on the crystal's structure and ground state.", "The gap in r²SCAN+rVV10 is typically 20 to 30% too narrow, by our tests."], "values": {"electronic_permittivity": 3.67, "refractive_index": 1.92, "principal_refractive_indices": [1.864, 1.902, 1.981], "birefringence": 0.117, "reflectance_below_the_gap": 0.099, "electronic_polarisability_Å3_per_formula_unit": 8.61, "electronic_permittivity_tensor": [[3.92, 0, -0.06], [0, 3.62, 0], [-0.06, 0, 3.48]], "born_charges_e": [{"site": "As1", "mean": 2.97, "tensor": [[3.49, 0, -0.49], [0.36, 2.94, 0.15], [0.39, 0.68, 2.47]]}, {"site": "As2", "mean": 3.0, "tensor": [[3.27, 0.31, 0.39], [0.05, 2.76, -0.61], [-0.54, -0.63, 2.99]]}, {"site": "O1", "mean": -2.03, "tensor": [[-2.9, -0.39, 1.49], [-0.01, -1.15, 0.47], [0.86, 0.34, -2.03]]}, {"site": "O2", "mean": -1.93, "tensor": [[-0.94, 0.26, 0.15], [0.29, -3.56, -0.03], [0.07, 1.26, -1.3]]}, {"site": "O3", "mean": -2.01, "tensor": [[-2.92, 0.43, -1.54], [0.39, -0.99, 0.18], [-0.78, 0.42, -2.12]]}]}, "measured": ["Measured: refractive index 1.92 (claudetite, at 589 nm, anisotropic crystal).", "Measured: refractive index 1.92 (claudetite).", "Measured: size of the birefringence 0.14 (claudetite, greatest minus least index)."], "structure": {"cell": {"a": 4.525, "b": 12.844, "c": 6.68, "beta": 127.92}, "sites": [["As", "4e", 0.1551, 0.1481, 0.1493], ["As", "4e", 0.2852, 0.099, 0.7413], ["O", "4e", -0.0006, 0.5997, 0.6564], ["O", "4e", 0.1408, 0.2176, 0.5678], ["O", "4e", 0.3129, 0.6399, 0.4491]], "relaxed_in": "r²SCAN+rVV10", "starting_structure": "a measured one from the Crystallography Open Database"}, "ground_state": {"method": "r²SCAN+rVV10", "program": "dft", "energy_above_hull_meV_per_atom": 0, "magnetic_order": "none"}, "notes_on_the_results": {"notes": ["Light that passes straight through the layers has indices of 1.864 and 1.981, which differ by 0.117."]}, "run_times": {"this_property": ["HSE06 single point (20 atoms, 8 k-points): 13 s on 16 vCPUs (AMD EPYC).", "HSE06 DFPT permittivity and Born charges with their ground state (20 atoms, 8 k-points, further k-points of its own for the field's response): 56 s on 16 vCPUs (AMD EPYC).", "Together these used 18 vCPU-minutes."]}}